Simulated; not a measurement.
{"formula": "CaLaAgTe2Se", "space_group": "Cmcm", "property": "Bader charges", "method": {"name": "r²SCAN+rVV10, with Bader's analysis of the density", "program": "our DFT code", "known_error": "In our tests on over 100 crystals, our DFT code's and VASP's mean charges of an element differed by 0.01 e in the median, and by about 0.3 e at most, in perchlorates, where our DFT code's match a calculation with all the electrons."}, "notes": ["A Bader charge is not an oxidation state: in a salt it's usually smaller, and in an alloy it also counts how the atoms share the space.", "Our own script averages the atoms' charges, and gives any maximum of the density on a bond between two like atoms of a non-metal or metalloid to those atoms.", "The values leave out spin–orbit coupling.", "The remaining notes are on the crystal's structure and ground state.", "r²SCAN+rVV10 puts Cu's and Ag's filled d levels too high, so such a compound's gap is typically 0.6 to 1.1 eV too narrow, and can close.", "With spin–orbit coupling a gap in r²SCAN+rVV10 is usually too narrow, so it needn't be nearer the real one than the gap without."], "structure": {"cell": {"a": 4.375, "b": 14.317, "c": 11.137}, "sites": [["Ag", "4c", 0, 0.4805, 0.25], ["Ca", "4c", 0, 0.7383, 0.25], ["La", "4a", 0, 0, 0], ["Te", "8f", 0, 0.3463, 0.0699], ["Se", "4c", 0, 0.0917, 0.25]], "relaxed_in": "r²SCAN+rVV10", "starting_structure": "a calculated one from the Open Quantum Materials Database"}, "values": {"mean_charges_e": {"Ag": 0.03, "Ca": 1.52, "La": 1.74, "Te": -1.07, "Se": -1.15}, "mean_basin_volumes_Å3": {"Ag": 21.9, "Ca": 15.5, "La": 22.2, "Te": 41.4, "Se": 31.9}}, "ground_state": {"method": "r²SCAN+rVV10", "program": "our DFT code", "energy_above_hull_meV_per_atom": 99, "magnetic_order": "none"}, "run_times": {"this_property": ["Our DFT code, r²SCAN+rVV10 single point with Bader charges (12 atoms, 120 k-points): 30 s on 4 vCPUs (AMD EPYC)."]}}